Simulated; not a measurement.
{"formula": "Y5ZrRu6", "space_group": "Immm", "property": "Mössbauer parameters", "of": {"nucleus": "99Ru"}, "method": {"name": "r²SCAN", "program": "dft", "known_error": "In our tests its isomer shifts missed 11 measured ones by 0.06 mm/s on average, of a range of 1.9."}, "notes": ["The parameters are for atoms at rest. Velocities are for the γ ray of 89.4 keV. The coupling is eQVzz, for the excited level's tabulated quadrupole moment Q of +231 mb (Stone, IAEA, INDC(NDS)-0833, 2021). A site's number counts its element's sites in the structure's order.", "The isomer shift is against Ru metal, from the density at the nucleus by a straight line that is fitted to the measured shifts of 11 sites. Four of those are complex ions, which we calculated in salts of our own choice. We haven't compared this nucleus's calculated couplings with measured ones."], "structure": {"cell": {"a": 4.764, "b": 6.743, "c": 14.267}, "sites": [["Y", "2a", 0, 0, 0], ["Y", "4i", 0, 0, 0.333], ["Y", "4j", 0.5, 0, 0.1658], ["Zr", "2d", 0.5, 0, 0.5], ["Ru", "4h", 0, 0.2367, 0.5], ["Ru", "8l", 0, 0.2573, 0.1612]], "relaxed_in": "r²SCAN", "starting_structure": "a calculated one from the Alexandria database"}, "values": {"sites": {"Ru1": {"isomer_shift_mm_per_s": -0.17, "quadrupole_coupling_mm_per_s": -0.08, "Vzz_1e21_V_per_m2": -1.08, "asymmetry": 0.4, "Vzz_axis": "along a"}, "Ru2": {"isomer_shift_mm_per_s": -0.17, "quadrupole_coupling_mm_per_s": -0.02}}, "mean_isomer_shift_mm_per_s": -0.17}, "ground_state": {"method": "r²SCAN", "program": "dft", "energy_above_hull_meV_per_atom": 30, "magnetic_order": "none"}, "notes_on_the_results": {"notes": ["At Ru2, a coarser mesh of k-points changes the quadrupole coupling by 0.01 mm/s.", "So its gradient, in 10²¹ V/m², isn't given as a value: Vzz = −0.26 along its bonds to Y and Zr and η = 0.21.", "By Löwdin's projections, Ru1's d orbitals hold 7.53 electrons, and dxy + dx²−y² − (dxz + dyz)/2 − dz² is +0.05, with z along the axis of Vzz; Ru2's d orbitals hold 7.56 electrons, and dxy + dx²−y² − (dxz + dyz)/2 − dz² is +0.05, with z along the axis of Vzz. These counts move charge from anions to cations, so they compare only between sites with like neighbours, and to about 0.03 electron. A positive imbalance makes Vzz more positive, but uneven p orbitals, which aren't counted, often outweigh it."]}, "run_times": {"this_property": ["r²SCAN single point with electric field gradients, 2 runs (12 atoms): 10 s (432 k-points) and 17 s (960 k-points) on 16 vCPUs (AMD EPYC).", "r²SCAN single point (12 atoms, 432 k-points): 13 s on 16 vCPUs (AMD EPYC).", "Together these used 11 vCPU-minutes."]}}